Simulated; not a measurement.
{"series": "Loss of OtBu from MCp(OtBu)3 as a radical, in the gas", "what_changes": "the central atom, M", "about": "These values are gathered from the members' own records, and the series may have further members that aren't given here. A pair of members is compared in the methods that have both. The methods disagree on it if two put it in opposite orders, each by more than any stated margin, and it's otherwise too close to tell if one is within that margin. Signs are counted likewise. A percentage is null where the mean size is within the margin. Agreement between methods doesn't show that they're right.", "quantities": [{"quantity": "the reaction's enthalpy at 298 K, in kJ/mol", "methods_and_checks": ["Single points, in Gaussian bases, on PBE0-D3(BJ) structures, with shared vibrational and spin–orbit terms. CCSD(T) is in a triple-zeta basis, with MP2's correction to quadruple zeta. A member may never have been made. The check that follows covers only the members that are marked as within it. On 30 measured transition metals' bond enthalpies (nearly all to F, Cl or methyl, and none of them to Zr or Hf), ωB97M-V is off by a mean of 18 kJ/mol (4.8%), and passes the marks that were set beforehand."], "members": [{"member": "TiCp(OtBu)3", "ωB97M-V": 339.2, "PBE0-D3(BJ)": 336.7, "r²SCAN-D4": 358.2, "ωB97M(2)": 365.2}, {"member": "ZrCp(OtBu)3", "ωB97M-V": 454.7, "PBE0-D3(BJ)": 436.3, "r²SCAN-D4": 432.3, "ωB97M(2)": 458.6}, {"member": "HfCp(OtBu)3", "ωB97M-V": 478.3, "PBE0-D3(BJ)": 456.5, "r²SCAN-D4": 452.5, "ωB97M(2)": 481.0}], "agreement": {"margin": 4.0, "all methods": {"on_each_member's_sign": {"agree": 3, "disagree": 0}, "on_each_pair's_order": {"agree": 3, "disagree": 0}}, "PBE0-D3(BJ) against ωB97M-V": {"on_each_member's_sign": {"agree": 3, "disagree": 0}, "on_each_pair's_order": {"agree": 3, "disagree": 0}, "mean_difference": -14.2, "mean_absolute_difference_as_percent_of_the_mean_size": 3.4, "mean_absolute_difference_in_changes_between_members_as_percent_of_their_mean_size": 13.9}, "r²SCAN-D4 against ωB97M-V": {"on_each_member's_sign": {"agree": 3, "disagree": 0}, "on_each_pair's_order": {"agree": 3, "disagree": 0}, "mean_difference": -9.73, "mean_absolute_difference_as_percent_of_the_mean_size": 5.3, "mean_absolute_difference_in_changes_between_members_as_percent_of_their_mean_size": 32.2}, "ωB97M(2) against ωB97M-V": {"on_each_member's_sign": {"agree": 3, "disagree": 0}, "on_each_pair's_order": {"agree": 3, "disagree": 0}, "mean_difference": 10.9, "mean_absolute_difference_as_percent_of_the_mean_size": 2.6, "mean_absolute_difference_in_changes_between_members_as_percent_of_their_mean_size": 16.8}}}, {"quantity": "the length of the bond that breaks, in Å", "methods_and_checks": ["Relaxed in PBE0-D3(BJ), in the DFT code. On 33 measured gas-phase bond lengths, PBE0-D3(BJ) is off by a mean of 0.009 Å (0.5%), and passes the marks that were set beforehand."], "members": [{"member": "TiCp(OtBu)3", "PBE0-D3(BJ)": 1.813}, {"member": "ZrCp(OtBu)3", "PBE0-D3(BJ)": 1.928}, {"member": "HfCp(OtBu)3", "PBE0-D3(BJ)": 1.92}]}]}